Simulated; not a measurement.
{"formula": "Li6BiSb", "space_group": "R-3m", "property": "refractive index and optical absorption", "method": {"name": "r²SCAN with spin–orbit coupling, by independent particles, with the shift that would give HSE06's gap without the coupling, and without excitons, local fields or phonons", "program": "dft", "known_error": "In our tests it missed 15 measured gaps of compounds of Tl, Pb or Bi by 0.4 eV on average, mostly too low, and eight refractive indices were 4% too high."}, "notes": ["Each transition is smeared by 0.1 eV, which limits how well an onset is placed.", "The remaining notes are on the crystal's structure and ground state.", "Without spin–orbit coupling, the gap in r²SCAN of a compound of Pb, Bi or Po can be far wider than the real one, as it is in PbTe and Bi₂Te₃.", "With spin–orbit coupling a gap in r²SCAN is usually too narrow, so it needn't be nearer the real one than the gap without."], "caution": "Some of these results are doubtful; see the notes after them.", "structure": {"cell": {"a": 4.682, "c": 22.943}, "sites": [["Li", "6c", 0, 0, 0.1263], ["Li", "6c", 0, 0, 0.2501], ["Li", "6c", 0, 0, 0.3763], ["Bi", "3a", 0, 0, 0], ["Sb", "3b", 0, 0, 0.5]], "relaxed_in": "r²SCAN", "starting_structure": "a calculated one from the Alexandria database"}, "values": {"refractive_index_at_long_wavelengths": 3.14, "electronic_permittivity": 9.84, "refractive_index_at_589_nm": 3.85, "refractive_index_at_589_nm_by_polarisation": {"across c": 3.87, "along c": 3.83}, "birefringence_at_long_wavelengths": 0.005, "birefringence_at_589_nm": 0.041, "abbe_number": null, "onset_of_direct_absorption_at_1_per_μm_eV": 1.81, "onset_above_band_gap_eV": 1.36, "onset_of_direct_absorption_at_10_per_μm_eV": 2.57, "direct_absorption_at_589_nm_per_μm": 3.5, "efficiency_of_an_ideal_solar_cell_0.5_μm_thick_by_direct_absorption_percent": 3.5}, "ground_state": {"method": "r²SCAN", "program": "dft", "energy_above_hull_meV_per_atom": 10, "magnetic_order": "none"}, "notes_on_the_results": {"notes": ["Every transition is moved up by 0.10 eV, which without the coupling would make the least direct gap 1.69 eV, as in HSE06. The coupling narrows r²SCAN's least direct gap by 0.35 eV, to 1.23 eV, which the shift makes 1.34 eV. It narrows r²SCAN's band gap by 0.49 eV, and the same change turns the 0.95 eV in HSE06 into 0.45 eV.", "Direct absorption that is under 1 per μm, but can still matter in a thick piece, begins at the least direct gap of 1.34 eV.", "Some polarisation reaches 1 per μm at 1.79 eV, and at 1.87 eV all of them do, a spread of 0.09 eV. By axis, it is first reached at 1.79 eV across c and 1.87 eV along c.", "Up to 8 eV, the mean ε₂, smoothed by 0.1 eV, has a peak of 32 at 3.5 eV.", "Light of 589 nm lies above the direct gap, so the index there is the real part of a complex one, which we haven't tested and which can change fast with the wavelength. The mean index rises by 0.5322 from 656 to 486 nm, for an Abbe number of 5.4, which doesn't count, since the crystal absorbs at or near those wavelengths.", "Sunlight (AM1.5G) offers 66.8 mA/cm² above the band gap of 0.45 eV, of which a film 500 nm thick on a mirror, with no reflection at its front, absorbs 22.1 by direct transitions. With only the radiative loss of a perfect absorber with that gap, a film's efficiency would be 3.5%. With so indirect a gap a real film also absorbs with a phonon's help, as silicon does, and could be far more efficient.", "Without the coupling, by the same functional and shift, absorption would reach 1 per μm at 2.20 eV, which is 1.25 eV above its band gap of 0.95 eV; at 589 nm the absorption would be 0.40 per μm and the index 3.75; a film's efficiency would be 7.6%."]}, "run_times": {"this_property": ["r²SCAN single point (8 atoms, 64 k-points): 4 s on 4 vCPUs (Intel Xeon).", "HSE06 single point with band energies (8 atoms, 108 k-points, bands at 3 k-points): 8 s on 16 vCPUs (AMD EPYC).", "r²SCAN+SOC single point with band energies (8 atoms, 108 k-points, with a search for the band edges over many further k-points): 6 s on 16 vCPUs (Intel Xeon).", "r²SCAN+SOC single point with independent-particle optics (8 atoms, 256 k-points, 16,384-point k-mesh for the optics, 108 bands): 5.8 min on 16 vCPUs (Intel Xeon).", "r²SCAN single point with independent-particle optics (8 atoms, 256 k-points, 16,384-point k-mesh for the optics, 54 bands): 51 s on 16 vCPUs (Intel Xeon).", "r²SCAN single point with independent-particle optics (8 atoms, 256 k-points, 54 bands, k·p interpolation between the k-points): 93 s on 4 vCPUs (Intel Xeon).", "Together these used 2.0 vCPU-hours."]}}